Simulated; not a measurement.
{"material": "amorphous SiO₂/largely crystalline HfO₂ with an oxide layer of 75% Sc and 25% Sm", "family": "dipole layers between amorphous silica and largely crystalline hafnia", "design": {"dopant": "Sm", "codopant": "Sc", "share": 75}, "added_cations_1e14_per_cm2": {"Sc": 5.44, "Sm": 1.81}, "method": "Learned potentials made this structure. NEP89 quenched the two films, and PET-MAD relaxed them, and then, with every mass set to 25 u, melted the middle of the stack at 5000 K, held it at 3200 K for 4.5 ps, cooled it to 1400 K in 9 ps and then to 100 K, and relaxed it. r²SCAN in our DFT code at 500 eV (PAW, Γ point, dipole correction) then relaxed it for up to 12 steps, towards 0.12 eV/Å. Atoms tagged 0 stayed where the potentials put them, and those tagged 2 moved as one body. The undoped stacks' and crystalline oxides' values were calculated beforehand in our DFT code, with the same PAW files. A threshold shift is the vacuum step of a blank, which is the same stack with a layer of HfO₂, less this stack's. The learned potential is poor for open 4f shells, so it melted Y in place of Sm, and only the DFT relaxation tells the two apart. There Sm is trivalent, with its 4f electrons held in the core, so their levels are left out of the gap.", "check_against_measurements": "This method missed its check: for six elements, differences between mean shifts were 0.32 V off, where 0.25 was allowed and predicting no change gives 0.44. That supports a large change's direction, and not its size. The other quantities are unchecked. Measured with Sc alone, in other stacks: −0.05 V for a whole film of its oxide, with fixed charge taken out (Adachi et al., ECS Transactions 11(4), 157, 2007). No measured shift was compared for Sm.", "limits": "There is no silicon channel, gate metal or fixed charge, and the layer was put at the interface by hand. The potentials have no explicit long-range electrostatics. PET-MAD's energies favour large dipoles more than r²SCAN's do, so it probably exaggerates differences between layers. The slab's free faces can set its gap. The melt's height is fixed by an assumed volume for each oxide, which the added thickness mostly repeats.", "note": "This is one small glass. Its step scatters from glass to glass by 0.6 to 1.2 V, depending on the layer, so only the mean of many is a prediction. A state's shares are as our DFT code divides it among the atoms, and another division would give other shares.", "caution": "Some of these results are doubtful; see the notes after them.", "zero_of_the_shifts": "The blank only adds HfO₂ to HfO₂, which should shift nothing, yet its vacuum step lies 0.26 ± 0.05 V from that of the stack with no layer, for an unknown cause. So the zero of these shifts is unsure by about that much, and those from the blank were mostly more negative than the measured ones. This layer's mean shift is negative from the blank and positive from the stack with no layer, so the calculation doesn't show which way it moves a threshold.", "threshold_shift_of_all_cells_V": {"mean": -0.193, "standard_error": 0.064, "cells": 128, "mean_from_the_stack_with_no_layer": 0.072}, "r2SCAN": {"vacuum_step_hafnia_less_silica_eV": -0.722, "slab_gap_eV": 4.349, "highest_filled_state_shares": {"O": 0.95, "Si": 0.0, "Hf": 0.04, "Sc": 0.0, "Sm": 0.0}, "lowest_empty_state_shares": {"O": 0.53, "Si": 0.15, "Hf": 0.05, "Sc": 0.26, "Sm": 0.02}, "threshold_shift_V": -0.254, "largest_force_left_eV_per_angstrom": 0.059, "dopants": {"Sc": {"effective_coordination_number": 4.79, "oxygen_bond_angstrom": 2.055, "share_of_its_oxygens_on_Si": 0.54, "share_of_its_oxygens_on_Hf": 0.38}, "Sm": {"effective_coordination_number": 6.42, "oxygen_bond_angstrom": 2.351, "share_of_its_oxygens_on_Si": 0.21, "share_of_its_oxygens_on_Hf": 0.79}}, "Si_O_Si_bridges": 42, "oxygens_on_one_Si": 12, "O_O_bonds": 0}, "structure_from_the_learned_potentials": {"cell_angstrom": [10.5, 10.5, 29.0], "elements": "O O O O O O Si O Si Si Si O O O O O Si Si Si O O O O O O Si Si Si O O O Si O O O O Si O O O O Si O O O O Si Si O O Si Si O O Si O O O O O Si Si Si Si O O O Si O O O Si O O Hf O O Hf O Hf O O O Hf O Hf O O O O Hf O Hf Hf Hf Hf O O O O O O Hf O O O Hf O Hf O O O O Hf O O Hf Hf O O O Hf O O Hf O Hf O O O Hf Hf O O O Hf Hf O O O O Hf O O O Sc Sc O Sc O Sm O Sm Sc O O O O O O O O Sc Sc", "tags": "10111001101101000101001001100010000101111001000010001111001111100101010121112212222122111221211121121122211112112222121221122112211122122111222111111111111111111111", "positions_angstrom": [[8.041, 2.356, 10.22], [5.072, 6.774, 6.503], [5.383, 6.285, 10.024], [8.955, 4.038, 12.054], [8.657, 9.825, 11.695], [7.881, 7.636, 6.166], [1.552, 8.604, 6.508], [6.648, 8.338, 10.892], [4.098, 5.316, 9.861], [4.148, 9.952, 6.341], [7.218, 9.819, 10.959], [2.776, 5.641, 10.735], [2.979, 3.093, 6.41], [4.78, 2.133, 12.479], [3.766, 5.393, 8.233], [9.77, 1.144, 8.598], [4.413, 2.364, 6.642], [5.502, 8.265, 14.992], [8.202, 1.289, 9.002], [4.581, 3.974, 10.681], [1.189, 4.68, 7.992], [5.832, 3.13, 6.334], [3.664, 10.384, 12.912], [2.469, 7.542, 7.373], [9.342, 5.638, 5.445], [1.535, 6.582, 11.202], [4.431, 0.662, 11.777], [9.357, 4.074, 5.892], [6.7, 7.83, 8.358], [0.802, 9.751, 7.372], [0.878, 6.883, 9.75], [0.252, 5.694, 8.853], [4.373, 0.968, 5.794], [9.897, 6.681, 7.853], [2.63, 5.498, 5.91], [8.028, 6.242, 10.518], [3.447, 0.871, 8.795], [7.778, 1.847, 12.903], [0.47, 10.07, 10.15], [6.159, 4.376, 12.893], [9.036, 6.455, 14.032], [7.42, 2.819, 6.614], [1.883, 1.278, 8.612], [3.554, 4.339, 13.22], [0.444, 3.66, 5.804], [4.423, 2.023, 8.23], [1.805, 4.212, 6.535], [0.62, 0.262, 8.611], [6.003, 0.133, 11.698], [3.784, 10.035, 7.934], [9.432, 7.019, 6.312], [6.34, 7.835, 6.78], [3.868, 8.173, 14.9], [9.874, 4.666, 9.709], [6.74, 7.117, 9.865], [0.132, 5.856, 11.88], [8.34, 2.939, 5.206], [7.462, 1.465, 7.547], [6.268, 9.648, 14.496], [3.74, 0.67, 10.354], [4.777, 3.801, 12.311], [9.263, 5.302, 11.046], [2.515, 4.533, 14.474], [3.541, 6.37, 6.958], [8.438, 3.956, 7.29], [7.484, 10.423, 9.491], [2.795, 9.296, 5.636], [8.692, 2.402, 11.74], [5.598, 9.187, 6.216], [10.076, 1.531, 11.69], [0.24, 7.899, 5.769], [10.229, 10.383, 11.613], [7.758, 3.17, 21.776], [6.211, 2.88, 17.994], [2.414, 6.645, 19.574], [8.906, 4.931, 20.175], [7.758, 10.172, 21.777], [3.92, 1.417, 22.274], [8.926, 8.421, 20.133], [1.254, 6.666, 23.369], [7.802, 1.419, 23.734], [10.286, 6.668, 21.975], [10.285, 3.168, 21.977], [7.42, 3.278, 19.643], [2.549, 4.916, 23.745], [1.255, 3.166, 23.369], [1.131, 8.325, 19.627], [1.05, 6.51, 17.711], [8.851, 1.492, 19.989], [7.802, 4.918, 23.732], [6.509, 3.165, 23.363], [6.427, 5.128, 19.318], [9.172, 4.917, 22.261], [2.25, 3.19, 19.631], [7.203, 5.376, 14.319], [7.436, 10.21, 19.757], [0.108, 1.416, 23.789], [9.265, 8.688, 16.189], [8.736, 4.037, 14.916], [5.362, 1.415, 23.794], [8.751, 3.504, 18.124], [6.314, 1.469, 20.08], [1.255, 10.165, 23.369], [0.108, 4.918, 23.791], [2.508, 6.67, 21.787], [3.605, 4.945, 20.018], [10.232, 4.974, 18.494], [6.389, 8.295, 19.571], [4.866, 1.448, 18.615], [10.284, 10.166, 21.978], [0.373, 9.688, 12.929], [9.033, 1.418, 16.584], [5.033, 10.166, 21.982], [6.508, 6.665, 23.362], [2.549, 1.42, 23.746], [5.361, 8.415, 23.794], [4.838, 8.614, 18.311], [9.172, 1.417, 22.262], [0.726, 10.245, 18.044], [2.507, 3.171, 21.786], [7.759, 6.67, 21.776], [7.652, 6.664, 19.714], [6.446, 4.756, 16.027], [2.55, 8.419, 23.743], [3.921, 8.416, 22.272], [0.761, 3.22, 18.11], [10.07, 8.48, 18.211], [5.362, 4.916, 23.794], [7.801, 8.418, 23.731], [3.578, 2.96, 18.106], [2.123, 10.173, 19.626], [10.093, 1.472, 18.298], [0.107, 8.415, 23.791], [5.033, 3.166, 21.982], [3.718, 6.906, 17.875], [6.509, 10.165, 23.364], [9.172, 8.416, 22.261], [3.664, 8.378, 20.095], [3.618, 1.423, 20.191], [6.128, 10.371, 18.1], [5.033, 6.665, 21.98], [3.92, 4.916, 22.273], [2.507, 10.172, 21.787], [1.104, 5.018, 19.916], [8.725, 10.047, 18.295], [10.306, 4.733, 13.93], [2.396, 6.898, 16.032], [6.188, 7.052, 14.216], [2.391, 8.981, 13.554], [6.535, 1.586, 15.578], [4.85, 4.726, 17.576], [5.891, 8.231, 16.595], [7.591, 10.2, 16.368], [9.978, 8.214, 14.453], [1.292, 8.357, 15.164], [1.567, 5.904, 14.384], [3.322, 4.938, 15.846], [1.319, 3.464, 14.358], [2.088, 7.737, 12.099], [1.133, 1.436, 19.87], [8.958, 6.647, 18.189], [3.595, 10.232, 18.181], [6.243, 1.072, 13.786], [7.739, 3.016, 16.343]]}, "structure_after_r2SCAN": {"cell_angstrom": [10.5, 10.5, 29.0], "elements": "O O O O O O Si O Si Si Si O O O O O Si Si Si O O O O O O Si Si Si O O O Si O O O O Si O O O O Si O O O O Si Si O O Si Si O O Si O O O O O Si Si Si Si O O O Si O O O Si O O Hf O O Hf O Hf O O O Hf O Hf O O O O Hf O Hf Hf Hf Hf O O O O O O Hf O O O Hf O Hf O O O O Hf O O Hf Hf O O O Hf O O Hf O Hf O O O Hf Hf O O O Hf Hf O O O O Hf O O O Sc Sc O Sc O Sm O Sm Sc O O O O O O O O Sc Sc", "tags": "10111001101101000101001001100010000101111001000010001111001111100101010121112212222122111221211121121122211112112222121221122112211122122111222111111111111111111111", "positions_angstrom": [[8.019, 2.378, 10.194], [5.072, 6.774, 6.503], [5.341, 6.374, 10.031], [8.96, 4.072, 12.014], [8.67, 9.854, 11.712], [7.881, 7.636, 6.166], [1.552, 8.604, 6.508], [6.661, 8.37, 10.908], [4.086, 5.374, 9.853], [4.148, 9.952, 6.341], [7.231, 9.852, 10.971], [2.77, 5.694, 10.729], [2.979, 3.093, 6.41], [4.78, 2.233, 12.392], [3.766, 5.393, 8.233], [9.77, 1.144, 8.598], [4.413, 2.364, 6.642], [5.506, 8.408, 14.89], [8.202, 1.289, 9.002], [4.585, 4.03, 10.625], [1.189, 4.68, 7.992], [5.832, 3.13, 6.334], [3.722, 10.51, 12.932], [2.469, 7.542, 7.373], [9.342, 5.638, 5.445], [1.533, 6.651, 11.167], [4.451, 0.735, 11.744], [9.357, 4.074, 5.892], [6.7, 7.83, 8.358], [0.802, 9.751, 7.372], [0.886, 6.906, 9.705], [0.252, 5.694, 8.853], [4.373, 0.968, 5.794], [9.897, 6.681, 7.853], [2.63, 5.498, 5.91], [8.009, 6.26, 10.494], [3.447, 0.871, 8.795], [7.79, 1.878, 12.878], [0.466, 10.067, 10.136], [6.169, 4.469, 12.816], [9.064, 6.594, 13.916], [7.42, 2.819, 6.614], [1.883, 1.278, 8.612], [3.562, 4.448, 13.151], [0.444, 3.66, 5.804], [4.423, 2.023, 8.23], [1.805, 4.212, 6.535], [0.62, 0.262, 8.611], [6.012, 0.21, 11.638], [3.784, 10.035, 7.934], [9.432, 7.019, 6.312], [6.34, 7.835, 6.78], [3.881, 8.275, 14.789], [9.865, 4.677, 9.698], [6.726, 7.154, 9.874], [0.129, 5.91, 11.826], [8.34, 2.939, 5.206], [7.462, 1.465, 7.547], [6.221, 9.811, 14.391], [3.717, 0.662, 10.349], [4.783, 3.896, 12.255], [9.255, 5.34, 11.021], [2.518, 4.69, 14.395], [3.541, 6.37, 6.958], [8.438, 3.956, 7.29], [7.522, 10.41, 9.488], [2.795, 9.296, 5.636], [8.684, 2.439, 11.711], [5.598, 9.187, 6.216], [10.073, 1.577, 11.624], [0.24, 7.899, 5.769], [10.231, 10.433, 11.583], [7.763, 3.461, 21.657], [6.252, 3.129, 17.89], [2.416, 6.918, 19.472], [8.938, 5.209, 20.059], [7.763, 10.462, 21.657], [3.924, 1.707, 22.154], [8.949, 8.689, 20.019], [1.259, 6.956, 23.249], [7.807, 1.709, 23.614], [10.291, 6.958, 21.855], [10.29, 3.458, 21.857], [7.452, 3.542, 19.533], [2.554, 5.207, 23.625], [1.26, 3.456, 23.25], [1.157, 8.599, 19.512], [1.058, 6.761, 17.603], [8.866, 1.772, 19.864], [7.806, 5.209, 23.612], [6.514, 3.456, 23.244], [6.472, 5.391, 19.249], [9.177, 5.207, 22.141], [2.263, 3.459, 19.514], [7.234, 5.547, 14.196], [7.462, 10.481, 19.642], [0.113, 1.707, 23.67], [9.348, 8.878, 16.084], [8.744, 4.184, 14.792], [5.367, 1.706, 23.675], [8.773, 3.781, 18.004], [6.327, 1.732, 19.97], [1.26, 10.456, 23.25], [0.112, 5.208, 23.671], [2.513, 6.96, 21.668], [3.626, 5.228, 19.885], [10.243, 5.24, 18.393], [6.412, 8.554, 19.446], [4.89, 1.707, 18.5], [10.289, 10.456, 21.858], [0.407, 9.784, 12.894], [9.063, 1.679, 16.475], [5.038, 10.457, 21.862], [6.513, 6.956, 23.243], [2.554, 1.71, 23.626], [5.366, 8.706, 23.675], [4.848, 8.882, 18.21], [9.177, 1.707, 22.142], [0.765, 10.514, 17.923], [2.512, 3.461, 21.666], [7.764, 6.96, 21.656], [7.679, 6.94, 19.608], [6.515, 4.995, 15.912], [2.554, 8.709, 23.623], [3.926, 8.706, 22.152], [0.784, 3.494, 17.999], [10.108, 8.734, 18.113], [5.366, 5.206, 23.674], [7.806, 8.708, 23.611], [3.588, 3.202, 17.999], [2.152, 10.455, 19.501], [10.127, 1.735, 18.18], [0.112, 8.705, 23.672], [5.038, 3.456, 21.862], [3.689, 7.199, 17.768], [6.514, 10.455, 23.244], [9.177, 8.706, 22.141], [3.682, 8.67, 19.976], [3.63, 1.69, 20.069], [6.148, 10.614, 17.997], [5.038, 6.956, 21.86], [3.924, 5.206, 22.153], [2.512, 10.463, 21.667], [1.122, 5.291, 19.808], [8.781, 10.308, 18.2], [10.327, 4.841, 13.855], [2.413, 7.07, 15.956], [6.218, 7.225, 14.085], [2.418, 9.09, 13.486], [6.485, 1.827, 15.494], [4.877, 5.019, 17.509], [5.881, 8.395, 16.495], [7.635, 10.4, 16.232], [10.026, 8.332, 14.358], [1.333, 8.509, 15.081], [1.559, 6.047, 14.274], [3.328, 5.141, 15.739], [1.344, 3.594, 14.32], [2.076, 7.844, 12.013], [1.145, 1.709, 19.752], [8.972, 6.918, 18.076], [3.618, 10.503, 18.053], [6.167, 1.229, 13.746], [7.739, 3.241, 16.257]]}, "notes_on_the_results": {"known_limit": "Where our DFT code holds a lanthanide's 4f shell in the core, it uses pslibrary's PAW files with an added f projector. That projector was set by agreement with VASP, so a repeat in VASP isn't wholly independent. "}, "run_times": ["melt and quench of 2 cells with the learned potential PET-MAD, 64 runs (164 atoms): 2,531 to 5,647 s each on 4 vCPUs (AMD EPYC, Intel Xeon).", "r²SCAN relaxation in our DFT code, 128 runs (164 atoms): 131 to 772 s each on 16 vCPUs (AMD EPYC, Intel Xeon).", "HSE06 single point in our DFT code, 4 runs (164 atoms): 539 to 1,003 s each on 16 vCPUs (AMD EPYC, Intel Xeon)."]}